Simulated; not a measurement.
{"material": "amorphous Nb₀.₉Zr₀.₁O₂.₄₅ on GaN", "family": "amorphous insulators on GaN and silicon carbide", "design": {"channel": "GaN", "host": "Nb", "guest": "Zr", "share": 0.1, "nitrogen": 0}, "what": "one periodic stack of amorphous Nb₀.₉Zr₀.₁O₂.₄₅ and GaN(0001), with two interfaces", "formula": "Ga120Nb28Zr3H18N120O85", "method": "Quenched from the melt with the learned potential PET-MAD, and partly relaxed in r²SCAN with the channel's inner planes held. The barriers use this stack's line-up, HSE06 edges for the channel, and dielectric-dependent PBE0 edges for the vibrating glass. The channel is two mirrored halves, whose backs are capped with hydrogen and face each other across a gap.", "check_against_measurements": {"summary": "Barriers for holes were compared with 18 photoemission values from three groups, mostly of simple oxides on GaN. A change of insulator within one group's values was 0.63 eV off, against 1.03 eV for predicting no change, but among the metal oxides alone it was hardly better than predicting no change. Barriers for electrons failed the same check (1.6 eV off, no better than no change), and oxynitrides, the interface's own dipole and the other properties are unchecked.", "properties": {"barrier for holes": {"bar": "missed, with an error in a change of 0.63 eV, where 0.5 was allowed and predicting no change gives 1.03", "least_change_taken_as_resolved": "0.65 eV"}}, "failed": {"barrier for electrons": "an error in a change of 1.63 eV, against a bar of 0.50 and 1.60 for predicting no change"}}, "known_limit": "Against 12 measured cases on GaN and SiC, ten of this method's conduction edges were within about 0.8 eV, as often high as low. MgO's was about 3 eV too low, and that of an oxide of Al and Ti 1.5 eV too high. So a change in the barrier for electrons between insulators was no better than predicting none.", "caveats": ["By our own rule, a cell is partly crystallised if its cations' strongest Bragg peak is over half a perfect crystal's. Glassy ones have 0.15 to 0.4 of it, and some lie between.", "The hybrid's gaps of these glasses can miss those of real films by about 2 eV either way. Silica's is 9.9 eV against a measured 8.9 (Afanas'ev and Stesmans, 2000), and MgO's barriers on GaN are 2.3 eV for holes and 0.1 for electrons, against a measured 1.2 and 2.8 (Supardan and colleagues, 2019)."], "quench_ps": 13.8, "partly_crystallised": false, "strongest_bragg_peak_of_the_cations": 0.279, "barriers_ev": {"electrons": 0.632, "holes": 1.594}, "r2scan_gap_at_one_k_point_ev": 1.789, "largest_force_left_ev_angstrom": 0.098, "structure_from_learned_potential": {"lattice_angstrom": [[9.567, 5.524, 0.0], [-9.567, 5.524, 0.0], [0.0, 0.0, 49.591]], "sites_fractional": [["Ga", 0.994, 0.5012, 0.563], ["Ga", 0.1625, 0.8368, 0.5638], ["Ga", 0.9953, 0.0013, 0.5643], ["Ga", 0.1648, 0.337, 0.564], ["Ga", 0.3304, 0.6687, 0.5655], ["Ga", 0.3329, 0.1686, 0.5636], ["Ga", 0.4974, 0.4992, 0.5659], ["Ga", 0.6661, 0.841, 0.5666], ["Ga", 0.4965, 0.0026, 0.5647], ["Ga", 0.6652, 0.3352, 0.5664], ["Ga", 0.8261, 0.6666, 0.5677], ["Ga", 0.8315, 0.171, 0.566], ["N", 0.1638, 0.6684, 0.5521], ["N", 0.3304, 0.0004, 0.5521], ["N", 0.1643, 0.1684, 0.5516], ["N", 0.3333, 0.5037, 0.5531], ["N", 0.4966, 0.8345, 0.5531], ["N", 0.5, 0.3346, 0.5523], ["N", 0.6626, 0.6715, 0.554], ["N", 0.8313, 0.005, 0.5525], ["N", 0.6641, 0.1693, 0.5526], ["N", 0.8286, 0.5037, 0.5524], ["N", 0.9922, 0.8319, 0.5532], ["N", 0.9973, 0.3355, 0.5524], ["Ga", 0.1667, 0.6668, 0.513], ["Ga", 0.3334, 0.0001, 0.5129], ["Ga", 0.1663, 0.1666, 0.5129], ["Ga", 0.334, 0.5007, 0.5134], ["Ga", 0.4999, 0.8333, 0.5136], ["Ga", 0.5007, 0.3338, 0.5133], ["Ga", 0.6665, 0.6677, 0.5142], ["Ga", 0.8328, 0.0007, 0.5134], ["Ga", 0.6667, 0.1676, 0.5135], ["Ga", 0.832, 0.5007, 0.5133], ["Ga", 0.998, 0.8324, 0.5135], ["Ga", 0.9992, 0.3329, 0.513], ["N", 0.0, 0.5, 0.5005], ["N", 0.1667, 0.8333, 0.5005], ["N", 0.0, 0.0, 0.5005], ["N", 0.1667, 0.3333, 0.5005], ["N", 0.3333, 0.6667, 0.5005], ["N", 0.3333, 0.1667, 0.5005], ["N", 0.5, 0.5, 0.5005], ["N", 0.6667, 0.8333, 0.5005], ["N", 0.5, 0.0, 0.5005], ["N", 0.6667, 0.3333, 0.5005], ["N", 0.8333, 0.6667, 0.5005], ["N", 0.8333, 0.1667, 0.5005], ["Ga", 0.0, 0.5, 0.461], ["Ga", 0.1667, 0.8333, 0.461], ["Ga", 0.0, 0.0, 0.461], ["Ga", 0.1667, 0.3333, 0.461], ["Ga", 0.3333, 0.6667, 0.461], ["Ga", 0.3333, 0.1667, 0.461], ["Ga", 0.5, 0.5, 0.461], ["Ga", 0.6667, 0.8333, 0.461], ["Ga", 0.5, 0.0, 0.461], ["Ga", 0.6667, 0.3333, 0.461], ["Ga", 0.8333, 0.6667, 0.461], ["Ga", 0.8333, 0.1667, 0.461], ["N", 0.1667, 0.6667, 0.4481], ["N", 0.3333, 1.0, 0.4481], ["N", 0.1667, 0.1667, 0.4481], ["N", 0.3333, 0.5, 0.4481], ["N", 0.5, 0.8333, 0.4481], ["N", 0.5, 0.3333, 0.4481], ["N", 0.6667, 0.6667, 0.4481], ["N", 0.8333, 1.0, 0.4481], ["N", 0.6667, 0.1667, 0.4481], ["N", 0.8333, 0.5, 0.4481], ["N", 0.0, 0.8333, 0.4481], ["N", 1.0, 0.3333, 0.4481], ["Ga", 0.1667, 0.6667, 0.4087], ["Ga", 0.3333, 1.0, 0.4087], ["Ga", 0.1667, 0.1667, 0.4087], ["Ga", 0.3333, 0.5, 0.4087], ["Ga", 0.5, 0.8333, 0.4087], ["Ga", 0.5, 0.3333, 0.4087], ["Ga", 0.6667, 0.6667, 0.4087], ["Ga", 0.8333, 1.0, 0.4087], ["Ga", 0.6667, 0.1667, 0.4087], ["Ga", 0.8333, 0.5, 0.4087], ["Ga", 0.0, 0.8333, 0.4087], ["Ga", 1.0, 0.3333, 0.4087], ["N", 0.0, 0.5, 0.3958], ["N", 0.1667, 0.8333, 0.3958], ["N", 0.0, 0.0, 0.3958], ["N", 0.1667, 0.3333, 0.3958], ["N", 0.3333, 0.6667, 0.3958], ["N", 0.3333, 0.1667, 0.3958], ["N", 0.5, 0.5, 0.3958], ["N", 0.6667, 0.8333, 0.3958], ["N", 0.5, 0.0, 0.3958], ["N", 0.6667, 0.3333, 0.3958], ["N", 0.8333, 0.6667, 0.3958], ["N", 0.8333, 0.1667, 0.3958], ["Ga", 0.0, 0.5, 0.3563], ["Ga", 0.1667, 0.8333, 0.3563], ["Ga", 0.0, 0.0, 0.3563], ["Ga", 0.1667, 0.3333, 0.3563], ["Ga", 0.3333, 0.6667, 0.3563], ["Ga", 0.3333, 0.1667, 0.3563], ["Ga", 0.5, 0.5, 0.3563], ["Ga", 0.6667, 0.8333, 0.3563], ["Ga", 0.5, 0.0, 0.3563], ["Ga", 0.6667, 0.3333, 0.3563], ["Ga", 0.8333, 0.6667, 0.3563], ["Ga", 0.8333, 0.1667, 0.3563], ["N", 0.1667, 0.6667, 0.3434], ["N", 0.3333, 1.0, 0.3434], ["N", 0.1667, 0.1667, 0.3434], ["N", 0.3333, 0.5, 0.3434], ["N", 0.5, 0.8333, 0.3434], ["N", 0.5, 0.3333, 0.3434], ["N", 0.6667, 0.6667, 0.3434], ["N", 0.8333, 1.0, 0.3434], ["N", 0.6667, 0.1667, 0.3434], ["N", 0.8333, 0.5, 0.3434], ["N", 0.0, 0.8333, 0.3434], ["N", 1.0, 0.3333, 0.3434], ["H", 0.3333, 1.0, 0.3228], ["H", 0.1667, 0.1667, 0.3228], ["H", 0.3333, 0.5, 0.3228], ["H", 0.5, 0.8333, 0.3228], ["H", 0.6667, 0.6667, 0.3228], ["H", 0.6667, 0.1667, 0.3228], ["H", 0.8333, 0.5, 0.3228], ["H", 0.0, 0.8333, 0.3228], ["H", 1.0, 0.3333, 0.3228], ["Ga", 0.0042, 0.5056, 0.0008], ["Ga", 0.1743, 0.8393, 0.0022], ["Ga", 0.0053, 0.9986, 0.9973], ["Ga", 0.172, 0.3387, 0.9989], ["Ga", 0.338, 0.6732, 0.9973], ["Ga", 0.3384, 0.1699, 0.9987], ["Ga", 0.5049, 0.4994, 0.0004], ["Ga", 0.6677, 0.8327, 0.0004], ["Ga", 0.5037, 0.0023, 0.003], ["Ga", 0.6719, 0.3345, 0.9982], ["Ga", 0.8357, 0.6686, 0.0013], ["Ga", 0.8378, 0.1688, 0.0012], ["N", 0.1731, 0.6702, 0.0135], ["N", 0.3376, 0.007, 0.0145], ["N", 0.1695, 0.1692, 0.0114], ["N", 0.3384, 0.5053, 0.0115], ["N", 0.5026, 0.8337, 0.0133], ["N", 0.5053, 0.3333, 0.0126], ["N", 0.6676, 0.6669, 0.0141], ["N", 0.838, 0.9989, 0.0119], ["N", 0.6731, 0.1712, 0.0134], ["N", 0.835, 0.501, 0.0129], ["N", 0.0037, 0.8352, 0.013], ["N", 0.0063, 0.3392, 0.013], ["Ga", 0.1682, 0.6671, 0.0523], ["Ga", 0.3337, 0.0016, 0.053], ["Ga", 0.167, 0.1667, 0.0513], ["Ga", 0.334, 0.5012, 0.0514], ["Ga", 0.4997, 0.8322, 0.0523], ["Ga", 0.5008, 0.3328, 0.0519], ["Ga", 0.6664, 0.6664, 0.0527], ["Ga", 0.8343, 0.9993, 0.0517], ["Ga", 0.668, 0.1683, 0.0525], ["Ga", 0.8331, 0.4996, 0.0521], ["Ga", 0.0004, 0.8341, 0.0522], ["Ga", 0.0016, 0.3346, 0.0522], ["N", 0.0, 0.5, 0.0653], ["N", 0.1667, 0.8333, 0.0653], ["N", 0.0, 0.0, 0.0653], ["N", 0.1667, 0.3333, 0.0653], ["N", 0.3333, 0.6667, 0.0653], ["N", 0.3333, 0.1667, 0.0653], ["N", 0.5, 0.5, 0.0653], ["N", 0.6667, 0.8333, 0.0653], ["N", 0.5, 0.0, 0.0653], ["N", 0.6667, 0.3333, 0.0653], ["N", 0.8333, 0.6667, 0.0653], ["N", 0.8333, 0.1667, 0.0653], ["Ga", 0.0, 0.5, 0.1047], ["Ga", 0.1667, 0.8333, 0.1047], ["Ga", 0.0, 0.0, 0.1047], ["Ga", 0.1667, 0.3333, 0.1047], ["Ga", 0.3333, 0.6667, 0.1047], ["Ga", 0.3333, 0.1667, 0.1047], ["Ga", 0.5, 0.5, 0.1047], ["Ga", 0.6667, 0.8333, 0.1047], ["Ga", 0.5, 0.0, 0.1047], ["Ga", 0.6667, 0.3333, 0.1047], ["Ga", 0.8333, 0.6667, 0.1047], ["Ga", 0.8333, 0.1667, 0.1047], ["N", 0.1667, 0.6667, 0.1177], ["N", 0.3333, 1.0, 0.1177], ["N", 0.1667, 0.1667, 0.1177], ["N", 0.3333, 0.5, 0.1177], ["N", 0.5, 0.8333, 0.1177], ["N", 0.5, 0.3333, 0.1177], ["N", 0.6667, 0.6667, 0.1177], ["N", 0.8333, 1.0, 0.1177], ["N", 0.6667, 0.1667, 0.1177], ["N", 0.8333, 0.5, 0.1177], ["N", 0.0, 0.8333, 0.1177], ["N", 1.0, 0.3333, 0.1177], ["Ga", 0.1667, 0.6667, 0.1571], ["Ga", 0.3333, 1.0, 0.1571], ["Ga", 0.1667, 0.1667, 0.1571], ["Ga", 0.3333, 0.5, 0.1571], ["Ga", 0.5, 0.8333, 0.1571], ["Ga", 0.5, 0.3333, 0.1571], ["Ga", 0.6667, 0.6667, 0.1571], ["Ga", 0.8333, 1.0, 0.1571], ["Ga", 0.6667, 0.1667, 0.1571], ["Ga", 0.8333, 0.5, 0.1571], ["Ga", 0.0, 0.8333, 0.1571], ["Ga", 1.0, 0.3333, 0.1571], ["N", 0.0, 0.5, 0.17], ["N", 0.1667, 0.8333, 0.17], ["N", 0.0, 0.0, 0.17], ["N", 0.1667, 0.3333, 0.17], ["N", 0.3333, 0.6667, 0.17], ["N", 0.3333, 0.1667, 0.17], ["N", 0.5, 0.5, 0.17], ["N", 0.6667, 0.8333, 0.17], ["N", 0.5, 0.0, 0.17], ["N", 0.6667, 0.3333, 0.17], ["N", 0.8333, 0.6667, 0.17], ["N", 0.8333, 0.1667, 0.17], ["Ga", 0.0, 0.5, 0.2095], ["Ga", 0.1667, 0.8333, 0.2095], ["Ga", 0.0, 0.0, 0.2095], ["Ga", 0.1667, 0.3333, 0.2095], ["Ga", 0.3333, 0.6667, 0.2095], ["Ga", 0.3333, 0.1667, 0.2095], ["Ga", 0.5, 0.5, 0.2095], ["Ga", 0.6667, 0.8333, 0.2095], ["Ga", 0.5, 0.0, 0.2095], ["Ga", 0.6667, 0.3333, 0.2095], ["Ga", 0.8333, 0.6667, 0.2095], ["Ga", 0.8333, 0.1667, 0.2095], ["N", 0.1667, 0.6667, 0.2224], ["N", 0.3333, 1.0, 0.2224], ["N", 0.1667, 0.1667, 0.2224], ["N", 0.3333, 0.5, 0.2224], ["N", 0.5, 0.8333, 0.2224], ["N", 0.5, 0.3333, 0.2224], ["N", 0.6667, 0.6667, 0.2224], ["N", 0.8333, 1.0, 0.2224], ["N", 0.6667, 0.1667, 0.2224], ["N", 0.8333, 0.5, 0.2224], ["N", 0.0, 0.8333, 0.2224], ["N", 1.0, 0.3333, 0.2224], ["H", 0.3333, 1.0, 0.243], ["H", 0.1667, 0.1667, 0.243], ["H", 0.3333, 0.5, 0.243], ["H", 0.5, 0.8333, 0.243], ["H", 0.6667, 0.6667, 0.243], ["H", 0.6667, 0.1667, 0.243], ["H", 0.8333, 0.5, 0.243], ["H", 0.0, 0.8333, 0.243], ["H", 1.0, 0.3333, 0.243], ["O", 0.5033, 0.0134, 0.6022], ["O", 0.6747, 0.648, 0.7447], ["O", 0.7736, 0.6385, 0.8596], ["Nb", 0.7841, 0.5886, 0.7274], ["O", 0.2562, 0.5241, 0.8236], ["O", 0.7321, 0.7618, 0.9112], ["O", 0.5712, 0.5624, 0.6569], ["O", 0.1944, 0.6052, 0.9172], ["Nb", 0.6634, 0.6649, 0.9445], ["O", 0.4048, 0.6008, 0.7711], ["Nb", 0.8892, 0.6822, 0.894], ["O", 0.6956, 0.342, 0.9611], ["Nb", 0.0053, 0.2277, 0.9391], ["O", 0.5439, 0.1385, 0.9195], ["Nb", 0.4576, 0.5831, 0.683], ["O", 0.0267, 0.9927, 0.9604], ["Nb", 0.2386, 0.48, 0.789], ["O", 0.2434, 0.0278, 0.916], ["O", 0.8942, 0.0392, 0.9216], ["Nb", 0.8389, 0.3546, 0.6303], ["O", 0.7843, 0.6441, 0.6046], ["O", 0.3252, 0.6932, 0.9604], ["O", 0.4863, 0.5587, 0.8433], ["O", 0.934, 0.7775, 0.7549], ["O", 0.3321, 0.8603, 0.9233], ["O", 0.0271, 0.7686, 0.9253], ["Nb", 0.5306, 0.2674, 0.6839], ["O", 0.682, 0.0207, 0.7085], ["O", 0.1916, 0.2917, 0.7849], ["O", 0.1541, 0.195, 0.921], ["O", 0.8221, 0.1222, 0.877], ["O", 0.5051, 0.4713, 0.6024], ["Zr", 0.1473, 0.5349, 0.6769], ["Nb", 0.9039, 0.3274, 0.8725], ["Nb", 0.1473, 0.6697, 0.6172], ["O", 0.6682, 0.4333, 0.7049], ["O", 0.0193, 0.5538, 0.9646], ["O", 0.1636, 0.0406, 0.7523], ["Nb", 0.5131, 0.7061, 0.74], ["O", 0.677, 0.896, 0.6023], ["O", 0.8548, 0.303, 0.7131], ["O", 0.7192, 0.1922, 0.6481], ["O", 0.8529, 0.4945, 0.7496], ["O", 0.5823, 0.8905, 0.9083], ["Nb", 0.1655, 0.1703, 0.6152], ["Nb", 0.8645, 0.1313, 0.7163], ["O", 0.2008, 0.8412, 0.7183], ["Nb", 0.0663, 0.9861, 0.9227], ["O", 0.3117, 0.1585, 0.6004], ["Nb", 0.3929, 0.0393, 0.9417], ["O", 0.6892, 0.3614, 0.6034], ["O", 0.0138, 0.4136, 0.6484], ["Nb", 0.6487, 0.4997, 0.6257], ["Nb", 0.3011, 0.5075, 0.8651], ["O", 0.9119, 0.7211, 0.7045], ["O", 0.1001, 0.5321, 0.716], ["Nb", 0.0762, 0.8875, 0.724], ["O", 0.1063, 0.4162, 0.8669], ["Nb", 0.6622, 0.3407, 0.9242], ["O", 0.1516, 0.6932, 0.6539], ["O", 0.5157, 0.4853, 0.963], ["O", 0.9134, 0.0022, 0.7351], ["O", 0.1536, 0.2549, 0.727], ["Nb", 0.7545, 0.9456, 0.8942], ["Nb", 0.1379, 0.698, 0.9425], ["O", 0.3249, 0.4032, 0.89], ["O", 0.1664, 0.3257, 0.601], ["O", 0.661, 0.8566, 0.7603], ["O", 0.4321, 0.526, 0.7189], ["O", 0.182, 0.3471, 0.961], ["O", 0.8035, 0.4847, 0.6464], ["O", 0.4564, 0.5911, 0.9265], ["O", 0.5629, 0.9162, 0.6536], ["O", 0.9452, 0.0088, 0.7865], ["Nb", 0.67, 0.6924, 0.8405], ["O", 0.3563, 0.1778, 0.9611], ["O", 0.4232, 0.797, 0.7294], ["O", 0.5882, 0.7586, 0.6992], ["O", 0.8142, 0.1902, 0.6029], ["O", 0.374, 0.2728, 0.6945], ["O", 0.9404, 0.2349, 0.7529], ["O", 0.7654, 0.3376, 0.8948], ["O", 0.1496, 0.8193, 0.6012], ["O", 0.0969, 0.4988, 0.7731], ["O", 0.3759, 0.6794, 0.8808], ["O", 0.5004, 0.3462, 0.9155], ["O", 0.1198, 0.0256, 0.6968], ["O", 0.8708, 0.1882, 0.9653], ["Nb", 0.815, 0.8376, 0.7717], ["Nb", 0.6441, 0.0193, 0.6225], ["O", 0.2067, 0.8617, 0.9656], ["O", 0.8096, 0.6817, 0.9652], ["O", 0.8567, 0.3376, 0.84], ["O", 0.9748, 0.1686, 0.6856], ["O", 0.7556, 0.5495, 0.9188], ["Nb", 0.9698, 0.421, 0.7417], ["Nb", 0.0791, 0.1432, 0.76], ["Nb", 0.3944, 0.7221, 0.9207], ["O", 0.5304, 0.3047, 0.649], ["O", 0.9718, 0.5954, 0.8808], ["O", 0.7044, 0.8524, 0.858], ["O", 0.7363, 0.7317, 0.8032], ["O", 0.2999, 0.6663, 0.6029], ["O", 0.2521, 0.4245, 0.677], ["Nb", 0.1742, 0.2141, 0.6902], ["O", 0.9699, 0.8949, 0.8895], ["O", 0.9847, 0.335, 0.916], ["O", 0.483, 0.081, 0.6893], ["O", 0.9893, 0.5096, 0.6009], ["Zr", 0.3512, 0.3658, 0.932], ["O", 0.4997, 0.0133, 0.967], ["Zr", 0.493, 0.8993, 0.6918], ["O", 0.6402, 0.7961, 0.9635], ["O", 0.3583, 0.6854, 0.676], ["O", 0.176, 0.1738, 0.6521], ["O", 0.0055, 0.0197, 0.6014]]}, "structure_after_r2scan": {"lattice_angstrom": [[9.567, 5.524, 0.0], [-9.567, 5.524, 0.0], [0.0, 0.0, 49.591]], "sites_fractional": [["Ga", 0.9949, 0.498, 0.5635], ["Ga", 0.1632, 0.8344, 0.5645], ["Ga", 0.996, 0.9985, 0.5645], ["Ga", 0.1657, 0.3339, 0.565], ["Ga", 0.3322, 0.6663, 0.5654], ["Ga", 0.334, 0.1661, 0.5638], ["Ga", 0.4987, 0.4961, 0.5663], ["Ga", 0.6666, 0.8373, 0.5664], ["Ga", 0.4974, 0.9997, 0.5651], ["Ga", 0.6665, 0.3321, 0.5661], ["Ga", 0.8272, 0.6636, 0.568], ["Ga", 0.8315, 0.167, 0.5661], ["N", 0.1645, 0.6661, 0.5524], ["N", 0.3312, 0.9976, 0.5523], ["N", 0.1653, 0.1662, 0.5519], ["N", 0.3341, 0.5004, 0.5534], ["N", 0.4978, 0.8325, 0.553], ["N", 0.5011, 0.3321, 0.5523], ["N", 0.6637, 0.6683, 0.5541], ["N", 0.8321, 0.0021, 0.5525], ["N", 0.6647, 0.166, 0.5526], ["N", 0.8302, 0.5013, 0.5526], ["N", 0.9934, 0.8293, 0.5534], ["N", 0.9983, 0.3325, 0.5528], ["Ga", 0.1667, 0.6667, 0.5131], ["Ga", 0.3334, 0.9997, 0.513], ["Ga", 0.1664, 0.1666, 0.513], ["Ga", 0.3339, 0.5001, 0.5136], ["Ga", 0.5001, 0.8333, 0.5136], ["Ga", 0.5008, 0.3335, 0.5133], ["Ga", 0.6666, 0.6672, 0.5142], ["Ga", 0.833, 0.0005, 0.5134], ["Ga", 0.6666, 0.167, 0.5135], ["Ga", 0.8324, 0.5006, 0.5134], ["Ga", 0.9983, 0.8321, 0.5136], ["Ga", 0.9996, 0.3326, 0.5133], ["N", 0.0, 0.5, 0.5005], ["N", 0.1667, 0.8333, 0.5005], ["N", 0.0, 0.0, 0.5005], ["N", 0.1667, 0.3333, 0.5005], ["N", 0.3333, 0.6667, 0.5005], ["N", 0.3333, 0.1667, 0.5005], ["N", 0.5, 0.5, 0.5005], ["N", 0.6667, 0.8333, 0.5005], ["N", 0.5, 0.0, 0.5005], ["N", 0.6667, 0.3333, 0.5005], ["N", 0.8333, 0.6667, 0.5005], ["N", 0.8333, 0.1667, 0.5005], ["Ga", 0.0, 0.5, 0.461], ["Ga", 0.1667, 0.8333, 0.461], ["Ga", 0.0, 0.0, 0.461], ["Ga", 0.1667, 0.3333, 0.461], ["Ga", 0.3333, 0.6667, 0.461], ["Ga", 0.3333, 0.1667, 0.461], ["Ga", 0.5, 0.5, 0.461], ["Ga", 0.6667, 0.8333, 0.461], ["Ga", 0.5, 0.0, 0.461], ["Ga", 0.6667, 0.3333, 0.461], ["Ga", 0.8333, 0.6667, 0.461], ["Ga", 0.8333, 0.1667, 0.461], ["N", 0.1667, 0.6667, 0.4481], ["N", 0.3333, 1.0, 0.4481], ["N", 0.1667, 0.1667, 0.4481], ["N", 0.3333, 0.5, 0.4481], ["N", 0.5, 0.8333, 0.4481], ["N", 0.5, 0.3333, 0.4481], ["N", 0.6667, 0.6667, 0.4481], ["N", 0.8333, 1.0, 0.4481], ["N", 0.6667, 0.1667, 0.4481], ["N", 0.8333, 0.5, 0.4481], ["N", 0.0, 0.8333, 0.4481], ["N", 1.0, 0.3333, 0.4481], ["Ga", 0.1667, 0.6667, 0.4087], ["Ga", 0.3333, 1.0, 0.4087], ["Ga", 0.1667, 0.1667, 0.4087], ["Ga", 0.3333, 0.5, 0.4087], ["Ga", 0.5, 0.8333, 0.4087], ["Ga", 0.5, 0.3333, 0.4087], ["Ga", 0.6667, 0.6667, 0.4087], ["Ga", 0.8333, 1.0, 0.4087], ["Ga", 0.6667, 0.1667, 0.4087], ["Ga", 0.8333, 0.5, 0.4087], ["Ga", 0.0, 0.8333, 0.4087], ["Ga", 1.0, 0.3333, 0.4087], ["N", 0.0, 0.5, 0.3958], ["N", 0.1667, 0.8333, 0.3958], ["N", 0.0, 0.0, 0.3958], ["N", 0.1667, 0.3333, 0.3958], ["N", 0.3333, 0.6667, 0.3958], ["N", 0.3333, 0.1667, 0.3958], ["N", 0.5, 0.5, 0.3958], ["N", 0.6667, 0.8333, 0.3958], ["N", 0.5, 0.0, 0.3958], ["N", 0.6667, 0.3333, 0.3958], ["N", 0.8333, 0.6667, 0.3958], ["N", 0.8333, 0.1667, 0.3958], ["Ga", 0.0, 0.5, 0.3563], ["Ga", 0.1667, 0.8333, 0.3563], ["Ga", 0.0, 0.0, 0.3563], ["Ga", 0.1667, 0.3333, 0.3563], ["Ga", 0.3333, 0.6667, 0.3563], ["Ga", 0.3333, 0.1667, 0.3563], ["Ga", 0.5, 0.5, 0.3563], ["Ga", 0.6667, 0.8333, 0.3563], ["Ga", 0.5, 0.0, 0.3563], ["Ga", 0.6667, 0.3333, 0.3563], ["Ga", 0.8333, 0.6667, 0.3563], ["Ga", 0.8333, 0.1667, 0.3563], ["N", 0.1667, 0.6667, 0.3434], ["N", 0.3333, 1.0, 0.3434], ["N", 0.1667, 0.1667, 0.3434], ["N", 0.3333, 0.5, 0.3434], ["N", 0.5, 0.8333, 0.3434], ["N", 0.5, 0.3333, 0.3434], ["N", 0.6667, 0.6667, 0.3434], ["N", 0.8333, 1.0, 0.3434], ["N", 0.6667, 0.1667, 0.3434], ["N", 0.8333, 0.5, 0.3434], ["N", 0.0, 0.8333, 0.3434], ["N", 1.0, 0.3333, 0.3434], ["H", 0.3333, 1.0, 0.3228], ["H", 0.1667, 0.1667, 0.3228], ["H", 0.3333, 0.5, 0.3228], ["H", 0.5, 0.8333, 0.3228], ["H", 0.6667, 0.6667, 0.3228], ["H", 0.6667, 0.1667, 0.3228], ["H", 0.8333, 0.5, 0.3228], ["H", 0.0, 0.8333, 0.3228], ["H", 1.0, 0.3333, 0.3228], ["Ga", 0.0027, 0.5048, 0.001], ["Ga", 0.1722, 0.8373, 0.0023], ["Ga", 0.003, 0.9972, 0.9977], ["Ga", 0.169, 0.3362, 0.9988], ["Ga", 0.3361, 0.671, 0.9979], ["Ga", 0.3364, 0.1676, 0.9987], ["Ga", 0.5018, 0.497, 0.0008], ["Ga", 0.6658, 0.8305, 0.0005], ["Ga", 0.5017, 0.001, 0.0028], ["Ga", 0.6704, 0.3331, 0.9981], ["Ga", 0.8329, 0.6663, 0.0015], ["Ga", 0.8357, 0.1669, 0.0016], ["N", 0.1719, 0.6691, 0.0136], ["N", 0.3358, 0.005, 0.0144], ["N", 0.1678, 0.1675, 0.0115], ["N", 0.3355, 0.5029, 0.0117], ["N", 0.5011, 0.8327, 0.0132], ["N", 0.5036, 0.3312, 0.0126], ["N", 0.6651, 0.6649, 0.0142], ["N", 0.8359, 0.9971, 0.0121], ["N", 0.6708, 0.1695, 0.0133], ["N", 0.8333, 0.4991, 0.0129], ["N", 0.0016, 0.8333, 0.0129], ["N", 0.0045, 0.3379, 0.0129], ["Ga", 0.168, 0.6669, 0.0524], ["Ga", 0.3335, 0.0015, 0.0529], ["Ga", 0.1669, 0.1666, 0.0513], ["Ga", 0.3334, 0.5008, 0.0515], ["Ga", 0.4996, 0.8323, 0.0523], ["Ga", 0.5006, 0.3325, 0.0519], ["Ga", 0.6661, 0.6663, 0.0528], ["Ga", 0.834, 0.999, 0.0518], ["Ga", 0.6674, 0.1681, 0.0524], ["Ga", 0.8327, 0.4993, 0.0522], ["Ga", 0.0, 0.8338, 0.0523], ["Ga", 0.0015, 0.3345, 0.0522], ["N", 0.0, 0.5, 0.0653], ["N", 0.1667, 0.8333, 0.0653], ["N", 0.0, 0.0, 0.0653], ["N", 0.1667, 0.3333, 0.0653], ["N", 0.3333, 0.6667, 0.0653], ["N", 0.3333, 0.1667, 0.0653], ["N", 0.5, 0.5, 0.0653], ["N", 0.6667, 0.8333, 0.0653], ["N", 0.5, 0.0, 0.0653], ["N", 0.6667, 0.3333, 0.0653], ["N", 0.8333, 0.6667, 0.0653], ["N", 0.8333, 0.1667, 0.0653], ["Ga", 0.0, 0.5, 0.1047], ["Ga", 0.1667, 0.8333, 0.1047], ["Ga", 0.0, 0.0, 0.1047], ["Ga", 0.1667, 0.3333, 0.1047], ["Ga", 0.3333, 0.6667, 0.1047], ["Ga", 0.3333, 0.1667, 0.1047], ["Ga", 0.5, 0.5, 0.1047], ["Ga", 0.6667, 0.8333, 0.1047], ["Ga", 0.5, 0.0, 0.1047], ["Ga", 0.6667, 0.3333, 0.1047], ["Ga", 0.8333, 0.6667, 0.1047], ["Ga", 0.8333, 0.1667, 0.1047], ["N", 0.1667, 0.6667, 0.1177], ["N", 0.3333, 1.0, 0.1177], ["N", 0.1667, 0.1667, 0.1177], ["N", 0.3333, 0.5, 0.1177], ["N", 0.5, 0.8333, 0.1177], ["N", 0.5, 0.3333, 0.1177], ["N", 0.6667, 0.6667, 0.1177], ["N", 0.8333, 1.0, 0.1177], ["N", 0.6667, 0.1667, 0.1177], ["N", 0.8333, 0.5, 0.1177], ["N", 0.0, 0.8333, 0.1177], ["N", 1.0, 0.3333, 0.1177], ["Ga", 0.1667, 0.6667, 0.1571], ["Ga", 0.3333, 1.0, 0.1571], ["Ga", 0.1667, 0.1667, 0.1571], ["Ga", 0.3333, 0.5, 0.1571], ["Ga", 0.5, 0.8333, 0.1571], ["Ga", 0.5, 0.3333, 0.1571], ["Ga", 0.6667, 0.6667, 0.1571], ["Ga", 0.8333, 1.0, 0.1571], ["Ga", 0.6667, 0.1667, 0.1571], ["Ga", 0.8333, 0.5, 0.1571], ["Ga", 0.0, 0.8333, 0.1571], ["Ga", 1.0, 0.3333, 0.1571], ["N", 0.0, 0.5, 0.17], ["N", 0.1667, 0.8333, 0.17], ["N", 0.0, 0.0, 0.17], ["N", 0.1667, 0.3333, 0.17], ["N", 0.3333, 0.6667, 0.17], ["N", 0.3333, 0.1667, 0.17], ["N", 0.5, 0.5, 0.17], ["N", 0.6667, 0.8333, 0.17], ["N", 0.5, 0.0, 0.17], ["N", 0.6667, 0.3333, 0.17], ["N", 0.8333, 0.6667, 0.17], ["N", 0.8333, 0.1667, 0.17], ["Ga", 0.0, 0.5, 0.2095], ["Ga", 0.1667, 0.8333, 0.2095], ["Ga", 0.0, 0.0, 0.2095], ["Ga", 0.1667, 0.3333, 0.2095], ["Ga", 0.3333, 0.6667, 0.2095], ["Ga", 0.3333, 0.1667, 0.2095], ["Ga", 0.5, 0.5, 0.2095], ["Ga", 0.6667, 0.8333, 0.2095], ["Ga", 0.5, 0.0, 0.2095], ["Ga", 0.6667, 0.3333, 0.2095], ["Ga", 0.8333, 0.6667, 0.2095], ["Ga", 0.8333, 0.1667, 0.2095], ["N", 0.1667, 0.6667, 0.2224], ["N", 0.3333, 1.0, 0.2224], ["N", 0.1667, 0.1667, 0.2224], ["N", 0.3333, 0.5, 0.2224], ["N", 0.5, 0.8333, 0.2224], ["N", 0.5, 0.3333, 0.2224], ["N", 0.6667, 0.6667, 0.2224], ["N", 0.8333, 1.0, 0.2224], ["N", 0.6667, 0.1667, 0.2224], ["N", 0.8333, 0.5, 0.2224], ["N", 0.0, 0.8333, 0.2224], ["N", 1.0, 0.3333, 0.2224], ["H", 0.3333, 1.0, 0.243], ["H", 0.1667, 0.1667, 0.243], ["H", 0.3333, 0.5, 0.243], ["H", 0.5, 0.8333, 0.243], ["H", 0.6667, 0.6667, 0.243], ["H", 0.6667, 0.1667, 0.243], ["H", 0.8333, 0.5, 0.243], ["H", 0.0, 0.8333, 0.243], ["H", 1.0, 0.3333, 0.243], ["O", 0.504, 0.0034, 0.6027], ["O", 0.6776, 0.6205, 0.7442], ["O", 0.7563, 0.6209, 0.8602], ["Nb", 0.7881, 0.5608, 0.7272], ["O", 0.244, 0.4964, 0.8228], ["O", 0.7254, 0.7547, 0.9114], ["O", 0.5801, 0.5413, 0.6572], ["O", 0.1836, 0.596, 0.9183], ["Nb", 0.6557, 0.6548, 0.9448], ["O", 0.4125, 0.5794, 0.7718], ["Nb", 0.8806, 0.6789, 0.8937], ["O", 0.6895, 0.3366, 0.9608], ["Nb", 0.9946, 0.2189, 0.939], ["O", 0.5395, 0.1339, 0.919], ["Nb", 0.461, 0.5544, 0.6834], ["O", 0.0174, 0.9877, 0.9606], ["Nb", 0.2444, 0.452, 0.7888], ["O", 0.2326, 0.0201, 0.9166], ["O", 0.8842, 0.0309, 0.9213], ["Nb", 0.8415, 0.339, 0.6303], ["O", 0.7902, 0.6343, 0.605], ["O", 0.329, 0.6901, 0.9606], ["O", 0.4762, 0.5481, 0.8432], ["O", 0.9368, 0.7462, 0.7552], ["O", 0.3218, 0.8518, 0.9233], ["O", 0.0116, 0.7641, 0.9263], ["Nb", 0.543, 0.245, 0.6819], ["O", 0.6838, 0.9846, 0.7077], ["O", 0.2025, 0.2639, 0.7855], ["O", 0.1444, 0.1874, 0.9208], ["O", 0.8078, 0.1074, 0.8769], ["O", 0.5099, 0.4653, 0.6025], ["Zr", 0.1518, 0.5083, 0.676], ["Nb", 0.89, 0.3094, 0.8723], ["Nb", 0.1521, 0.6642, 0.6171], ["O", 0.6751, 0.407, 0.7044], ["O", 0.018, 0.5551, 0.9649], ["O", 0.1664, 0.0079, 0.7533], ["Nb", 0.5157, 0.6792, 0.7399], ["O", 0.6779, 0.8847, 0.6024], ["O", 0.8409, 0.258, 0.7159], ["O", 0.7159, 0.1778, 0.6487], ["O", 0.8575, 0.4673, 0.7494], ["O", 0.5714, 0.8779, 0.9088], ["Nb", 0.1671, 0.1602, 0.6156], ["Nb", 0.8661, 0.0928, 0.7169], ["O", 0.2012, 0.8072, 0.7199], ["Nb", 0.0548, 0.9798, 0.923], ["O", 0.3153, 0.1531, 0.6006], ["Nb", 0.387, 0.0338, 0.941], ["O", 0.6924, 0.35, 0.6031], ["O", 0.0106, 0.3858, 0.6487], ["Nb", 0.6531, 0.4863, 0.6253], ["Nb", 0.2885, 0.4946, 0.8651], ["O", 0.9164, 0.6938, 0.7046], ["O", 0.0915, 0.4931, 0.7144], ["Nb", 0.0794, 0.8582, 0.7245], ["O", 0.0934, 0.4049, 0.8669], ["Nb", 0.6575, 0.3355, 0.9238], ["O", 0.1575, 0.6718, 0.6539], ["O", 0.5055, 0.4806, 0.9635], ["O", 0.9199, 0.9669, 0.735], ["O", 0.1692, 0.2246, 0.7279], ["Nb", 0.7415, 0.931, 0.8942], ["Nb", 0.1277, 0.6973, 0.9418], ["O", 0.3144, 0.3935, 0.8903], ["O", 0.169, 0.3182, 0.6021], ["O", 0.6671, 0.8334, 0.7587], ["O", 0.4301, 0.4975, 0.7195], ["O", 0.174, 0.3384, 0.961], ["O", 0.8082, 0.4702, 0.6465], ["O", 0.451, 0.5829, 0.9257], ["O", 0.5629, 0.8967, 0.6531], ["O", 0.95, 0.9804, 0.7865], ["Nb", 0.6597, 0.678, 0.84], ["O", 0.35, 0.1704, 0.9612], ["O", 0.4244, 0.7683, 0.729], ["O", 0.5908, 0.7281, 0.6991], ["O", 0.8153, 0.1786, 0.6032], ["O", 0.3878, 0.2542, 0.6932], ["O", 0.951, 0.2001, 0.7524], ["O", 0.7604, 0.3378, 0.8935], ["O", 0.1526, 0.8155, 0.6019], ["O", 0.1005, 0.4602, 0.7714], ["O", 0.3608, 0.6641, 0.8811], ["O", 0.4929, 0.3385, 0.9164], ["O", 0.133, 0.0008, 0.6975], ["O", 0.8649, 0.1825, 0.9656], ["Nb", 0.8178, 0.8099, 0.7709], ["Nb", 0.6435, 0.0059, 0.6228], ["O", 0.2018, 0.8568, 0.9657], ["O", 0.8001, 0.6678, 0.9655], ["O", 0.8408, 0.319, 0.8399], ["O", 0.9837, 0.1446, 0.6877], ["O", 0.7476, 0.5429, 0.9187], ["Nb", 0.9678, 0.3861, 0.7412], ["Nb", 0.0869, 0.1152, 0.7613], ["Nb", 0.3824, 0.7094, 0.9219], ["O", 0.5347, 0.2852, 0.6474], ["O", 0.9764, 0.6071, 0.8808], ["O", 0.6948, 0.8372, 0.8578], ["O", 0.7356, 0.7129, 0.8027], ["O", 0.3049, 0.6621, 0.6028], ["O", 0.2551, 0.3979, 0.6773], ["Nb", 0.1868, 0.1889, 0.6911], ["O", 0.9603, 0.889, 0.8891], ["O", 0.9707, 0.3246, 0.916], ["O", 0.4871, 0.0572, 0.6887], ["O", 0.9954, 0.5014, 0.6015], ["Zr", 0.3419, 0.357, 0.932], ["O", 0.4931, 0.0097, 0.9667], ["Zr", 0.4947, 0.8744, 0.6915], ["O", 0.6394, 0.7896, 0.9638], ["O", 0.3627, 0.658, 0.6761], ["O", 0.1738, 0.1493, 0.6523], ["O", 0.0075, 0.0111, 0.6015]]}, "definitions": "The barrier for holes is the channel's valence edge less the insulator's, and that for electrons is the insulator's conduction edge less the channel's. By our own rule, the glass's valence edge passes over one filled level for every 20 anions, which in oxides usually puts it 0.2 to 0.7 eV under the highest, and with nitrogen can put it further. Its conduction edge passes over up to as many empty levels that are spread over fewer than ten atoms.", "run_times": ["r²SCAN and HSE06 on the channel's crystal (4 atoms): 11 s on 16 vCPUs (Intel Xeon).", "melt, quench and vibrations of the glass with PET-MAD, 6 runs (100 atoms): 1,898 to 2,114 s each on 4 vCPUs (AMD EPYC).", "r²SCAN relaxation of the glass in the DFT code, 6 runs (100 atoms): 199 to 458 s each on 16 vCPUs (AMD EPYC).", "levels of the glass in the DFT code, once with HSE06 and twice with dielectric-dependent PBE0, 6 runs (100 atoms): 321 to 491 s each on 16 vCPUs (AMD EPYC, Intel Xeon).", "melt and quench of the insulator on the channel with PET-MAD, 10 runs (284 atoms): 733 to 1,708 s each on 16 vCPUs (AMD EPYC, Intel Xeon).", "r²SCAN relaxation of the stack in the DFT code, 10 runs (374 atoms): 460 to 1,990 s each on 16 vCPUs (Intel Xeon)."]}